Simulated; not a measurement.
{"material": "amorphous Si₁O₁.₄₅N₀.₃₆ on 3C-SiC", "family": "amorphous insulators on silicon, germanium and other cubic channels", "design": {"channel": "3C-SiC", "host": "Si", "guest": "Si", "share": 0.4, "nitrogen": 0.2}, "what": "one periodic stack of amorphous Si₁O₁.₄₅N₀.₃₆ and 3C-SiC(001), with two interfaces", "formula": "C60N16O64Si104", "method": "A stack is periodic, with two abrupt interfaces on 3C-SiC(001), and has no native oxide, interlayer, hydrogen or fixed charge. Both of the channel's faces end in Si. The insulator has just enough extra anions to take the electrons of the faces' cut bonds. The insulator was melted and quenched between the faces by the learned potential PET-MAD, with every mass set to 25 u, under restraints that keep the channel whole, its back bonds free of anions, the anions apart and the film unpolarised. Then r²SCAN relaxed it for up to about eight steps at one k-point, with the channel's inner planes held, and lined up the two sides by the potentials at their atoms. The insulator's edges are medians over 6 cells of the glass alone, which PET-MAD quenched and r²SCAN relaxed. They are from PBE0 with 1/ε∞ of exact exchange, in one snapshot of PET-MAD's zero-point and 300 K vibrations. The channel's edges are HSE06's at r²SCAN's lattice, with the valence edge raised as spin–orbit coupling raises r²SCAN's. The code is our DFT code, but for the channel's lattice and spin–orbit shift and the glass's ε∞, which are VASP's.", "check_against_measurements": {"summary": "This method failed its check, against internal photoemission from one group on 12 channels and photoemission from seven groups on silicon. Between channels, a change in the insulator's conduction edge over the channel's valence edge was 0.68 eV off (root mean square), where 0.5 was allowed and predicting no change gives 0.70. A change of insulator was 0.69 eV off for electrons, against 0.64, and 0.87 for holes, against 0.92. Without silica, both were about twice as far off as predicting no change. Against internal photoemission, the conduction edges of insulators other than silica lay 0.5 eV too low on silicon, on average, and 0.5 eV too high on germanium. Barriers for holes were 0.7 eV too high on average, and Al₂O₃'s and HfO₂'s on silicon 0.9 to 2.3 eV too high. Nine of the alloy channels weren't compared, SiGe among them. The channel's gap, which the barrier for electrons subtracts, is unchecked, as are the density, the permittivity and the bonds.", "properties": {}}, "caveats": ["The potential feels no long-range field, and it sets where the ions near the interface end up, and so the interface's dipole. Melting eight pairs again in r²SCAN moved their mean barriers by up to 0.7 eV, and the standard errors leave that out.", "A stack has a gap if r²SCAN gives it over 0.3 eV at its one k-point. The others are averaged in, and the mean is unsound if they are the majority.", "By our own rule, a cell is partly crystallised if its cations' strongest Bragg peak is over half a perfect crystal's. Glassy ones have 0.15 to 0.4 of it, and some lie between.", "The hybrid's gaps of these glasses can miss those of real films by about 2 eV either way. Silica's is 9.9 eV against a measured 8.9 (Afanas'ev and Stesmans, 2000)."], "against_photoemission": "This very pair wasn't compared. In the check's SiO₂ on 3C-SiC, the insulator's conduction edge over the channel's valence edge is within 0.1 eV of one group's measured value, and the barrier for holes is 1.09 eV above what follows from that group's gap of the insulator. Nitrogen moves the valence edge, and this design may miss by another amount.", "this_stack": {"electron_barrier_ev": 3.084, "hole_barrier_ev": 2.089, "r2scan_gap_at_one_k_point_ev": 1.036}, "mean_of_all_stacks": {"electron_barrier_ev": 3.567, "hole_barrier_ev": 1.606, "percent_with_a_gap": 80.0}, "partly_crystallised": false, "strongest_bragg_peak_of_the_cations": 0.314, "mean_atom_of_the_channel_faces": {"bonds_to_insulator_anions": 2.0, "bonds_to_insulator_cations": 0.0, "bonds_along_the_face": 0.0, "share_with_under_four_bonds": 0.05}, "largest_force_left_ev_angstrom": 0.05, "quench_ps": 13.8, "structure_from_learned_potential": {"lattice_angstrom": [[8.708, 4.354, 0.0], [-4.354, 8.708, 0.0], [0.0, 0.0, 30.82]], "sites_fractional": [["Si", 0.0293, 0.0092, 0.4202], ["Si", 0.3148, 0.115, 0.4247], ["Si", 0.1962, 0.4005, 0.4207], ["Si", 0.4866, 0.5001, 0.4168], ["Si", 0.4164, 0.8224, 0.424], ["Si", 0.7021, 0.8991, 0.4182], ["Si", 0.6077, 0.2079, 0.4202], ["Si", 0.9025, 0.3043, 0.4208], ["Si", 0.7816, 0.5963, 0.4192], ["Si", 0.0768, 0.6814, 0.432], ["C", 0.2518, 0.2524, 0.3874], ["C", 0.3572, 0.9625, 0.3884], ["C", 0.4391, 0.6602, 0.3881], ["C", 0.5493, 0.3516, 0.3847], ["C", 0.6551, 0.054, 0.3872], ["C", 0.7479, 0.7497, 0.3845], ["C", 0.8479, 0.4509, 0.3866], ["C", 0.9524, 0.1485, 0.3887], ["C", 0.0559, 0.8442, 0.3934], ["C", 0.1412, 0.5537, 0.39], ["Si", 0.1041, 0.2005, 0.3522], ["Si", 0.2058, 0.9006, 0.3542], ["Si", 0.2929, 0.6039, 0.3536], ["Si", 0.3997, 0.2999, 0.3514], ["Si", 0.5035, 0.0031, 0.3518], ["Si", 0.5951, 0.7008, 0.3517], ["Si", 0.6994, 0.4004, 0.3512], ["Si", 0.8029, 0.1003, 0.352], ["Si", 0.9023, 0.7993, 0.353], ["Si", 0.9979, 0.5016, 0.3525], ["C", 0.15, 0.05, 0.3179], ["C", 0.45, 0.15, 0.3179], ["C", 0.35, 0.45, 0.3179], ["C", 0.65, 0.55, 0.3179], ["C", 0.55, 0.85, 0.3179], ["C", 0.85, 0.95, 0.3179], ["C", 0.75, 0.25, 0.3179], ["C", 0.05, 0.35, 0.3179], ["C", 0.95, 0.65, 0.3179], ["C", 0.25, 0.75, 0.3179], ["Si", 0.0, 0.0, 0.2825], ["Si", 0.3, 0.1, 0.2825], ["Si", 0.2, 0.4, 0.2825], ["Si", 0.5, 0.5, 0.2825], ["Si", 0.4, 0.8, 0.2825], ["Si", 0.7, 0.9, 0.2825], ["Si", 0.6, 0.2, 0.2825], ["Si", 0.9, 0.3, 0.2825], ["Si", 0.8, 0.6, 0.2825], ["Si", 0.1, 0.7, 0.2825], ["C", 0.25, 0.25, 0.2472], ["C", 0.35, 0.95, 0.2472], ["C", 0.45, 0.65, 0.2472], ["C", 0.55, 0.35, 0.2472], ["C", 0.65, 0.05, 0.2472], ["C", 0.75, 0.75, 0.2472], ["C", 0.85, 0.45, 0.2472], ["C", 0.95, 0.15, 0.2472], ["C", 0.05, 0.85, 0.2472], ["C", 0.15, 0.55, 0.2472], ["Si", 0.1, 0.2, 0.2119], ["Si", 0.2, 0.9, 0.2119], ["Si", 0.3, 0.6, 0.2119], ["Si", 0.4, 0.3, 0.2119], ["Si", 0.5, 1.0, 0.2119], ["Si", 0.6, 0.7, 0.2119], ["Si", 0.7, 0.4, 0.2119], ["Si", 0.8, 0.1, 0.2119], ["Si", 0.9, 0.8, 0.2119], ["Si", 1.0, 0.5, 0.2119], ["C", 0.15, 0.05, 0.1766], ["C", 0.45, 0.15, 0.1766], ["C", 0.35, 0.45, 0.1766], ["C", 0.65, 0.55, 0.1766], ["C", 0.55, 0.85, 0.1766], ["C", 0.85, 0.95, 0.1766], ["C", 0.75, 0.25, 0.1766], ["C", 0.05, 0.35, 0.1766], ["C", 0.95, 0.65, 0.1766], ["C", 0.25, 0.75, 0.1766], ["Si", 0.0, 0.0, 0.1413], ["Si", 0.3, 0.1, 0.1413], ["Si", 0.2, 0.4, 0.1413], ["Si", 0.5, 0.5, 0.1413], ["Si", 0.4, 0.8, 0.1413], ["Si", 0.7, 0.9, 0.1413], ["Si", 0.6, 0.2, 0.1413], ["Si", 0.9, 0.3, 0.1413], ["Si", 0.8, 0.6, 0.1413], ["Si", 0.1, 0.7, 0.1413], ["C", 0.25, 0.25, 0.106], ["C", 0.35, 0.95, 0.106], ["C", 0.45, 0.65, 0.106], ["C", 0.55, 0.35, 0.106], ["C", 0.65, 0.05, 0.106], ["C", 0.75, 0.75, 0.106], ["C", 0.85, 0.45, 0.106], ["C", 0.95, 0.15, 0.106], ["C", 0.05, 0.85, 0.106], ["C", 0.15, 0.55, 0.106], ["Si", 0.1034, 0.1994, 0.0691], ["Si", 0.2016, 0.8971, 0.0715], ["Si", 0.2983, 0.5961, 0.0693], ["Si", 0.3966, 0.3009, 0.0687], ["Si", 0.4983, 0.0018, 0.0708], ["Si", 0.5994, 0.702, 0.0704], ["Si", 0.7033, 0.4026, 0.0686], ["Si", 0.8008, 0.1015, 0.0709], ["Si", 0.8972, 0.7983, 0.071], ["Si", 0.9983, 0.4954, 0.0672], ["C", 0.1528, 0.0423, 0.0361], ["C", 0.4482, 0.1489, 0.0342], ["C", 0.3454, 0.4483, 0.0311], ["C", 0.6502, 0.5556, 0.0327], ["C", 0.5474, 0.853, 0.0355], ["C", 0.8482, 0.9492, 0.0371], ["C", 0.7544, 0.2507, 0.0324], ["C", 0.0561, 0.3442, 0.0303], ["C", 0.9396, 0.6509, 0.0329], ["C", 0.2491, 0.7489, 0.0356], ["Si", 0.0036, 0.9821, 0.003], ["Si", 0.2997, 0.0851, 0.9986], ["Si", 0.2029, 0.4049, 0.9847], ["Si", 0.4976, 0.5036, 0.9998], ["Si", 0.3993, 0.7968, 0.0004], ["Si", 0.6947, 0.9169, 0.0019], ["Si", 0.598, 0.2029, 0.9999], ["Si", 0.9186, 0.2628, 0.9969], ["Si", 0.7837, 0.6319, 0.9941], ["Si", 0.0952, 0.703, 0.002], ["O", 0.3256, 0.8544, 0.467], ["Si", 0.2724, 0.2538, 0.9134], ["O", 0.1776, 0.1772, 0.8746], ["O", 0.3738, 0.2489, 0.5357], ["Si", 0.5417, 0.3511, 0.9147], ["O", 0.7846, 0.5542, 0.9466], ["O", 0.4487, 0.6511, 0.9742], ["Si", 0.8754, 0.9324, 0.6934], ["O", 0.1801, 0.1277, 0.6869], ["O", 0.4335, 0.6538, 0.5073], ["O", 0.2758, 0.9267, 0.7357], ["O", 0.6825, 0.3079, 0.7518], ["Si", 0.4106, 0.8513, 0.7562], ["O", 0.7559, 0.2553, 0.4433], ["Si", 0.8819, 0.5252, 0.8309], ["N", 0.9546, 0.3001, 0.7154], ["O", 0.3935, 0.3718, 0.7039], ["Si", 0.082, 0.6071, 0.7603], ["O", 0.4348, 0.2333, 0.8967], ["O", 0.0495, 0.3504, 0.4453], ["O", 0.7954, 0.5344, 0.7221], ["O", 0.0496, 0.8444, 0.9747], ["Si", 0.7567, 0.4328, 0.6287], ["Si", 0.3318, 0.5472, 0.895], ["O", 0.3519, 0.9388, 0.9736], ["N", 0.2577, 0.0696, 0.5872], ["O", 0.1857, 0.3069, 0.761], ["Si", 0.3778, 0.1842, 0.5863], ["O", 0.6401, 0.1782, 0.5174], ["O", 0.7774, 0.7944, 0.5908], ["O", 0.253, 0.8032, 0.5533], ["Si", 0.6161, 0.3556, 0.7975], ["O", 0.5411, 0.7918, 0.6364], ["O", 0.0779, 0.7553, 0.7823], ["O", 0.8987, 0.5174, 0.6444], ["N", 0.4631, 0.1811, 0.4532], ["Si", 0.8966, 0.8973, 0.5742], ["O", 0.9055, 0.9396, 0.8242], ["O", 0.2515, 0.5546, 0.7588], ["O", 0.0104, 0.2228, 0.63], ["O", 0.5864, 0.2009, 0.819], ["Si", 0.8409, 0.7684, 0.4898], ["O", 0.9195, 0.4513, 0.8755], ["O", 0.3629, 0.5857, 0.6512], ["O", 0.9203, 0.6874, 0.8424], ["N", 0.7692, 0.2936, 0.5952], ["O", 0.8238, 0.913, 0.4557], ["Si", 0.1915, 0.0721, 0.8334], ["Si", 0.0208, 0.8167, 0.8289], ["O", 0.1672, 0.397, 0.6661], ["Si", 0.502, 0.264, 0.5046], ["N", 0.3878, 0.7484, 0.803], ["Si", 0.3622, 0.5774, 0.8035], ["Si", 0.9283, 0.055, 0.7867], ["O", 0.133, 0.5668, 0.9754], ["O", 0.4558, 0.9533, 0.8562], ["O", 0.6642, 0.5693, 0.6188], ["O", 0.7055, 0.3475, 0.6712], ["Si", 0.3259, 0.3907, 0.7507], ["O", 0.3444, 0.4502, 0.4432], ["Si", 0.2131, 0.912, 0.5959], ["Si", 0.6825, 0.1634, 0.5679], ["N", 0.808, 0.7713, 0.6759], ["Si", 0.582, 0.5836, 0.4978], ["N", 0.5477, 0.3539, 0.9699], ["Si", 0.4025, 0.7466, 0.663], ["Si", 0.4847, 0.0668, 0.8168], ["O", 0.9065, 0.221, 0.7955], ["Si", 0.8285, 0.4212, 0.9184], ["Si", 0.7855, 0.3674, 0.7163], ["O", 0.5592, 0.4234, 0.5108], ["O", 0.7405, 0.7834, 0.9733], ["O", 0.9245, 0.3394, 0.9505], ["N", 0.6284, 0.5553, 0.4445], ["N", 0.2734, 0.8609, 0.6491], ["O", 0.4934, 0.4975, 0.8926], ["O", 0.3314, 0.1239, 0.8094], ["N", 0.2428, 0.2129, 0.9657], ["N", 0.9115, 0.6535, 0.453], ["Si", 0.8657, 0.156, 0.6191], ["O", 0.5387, 0.1276, 0.5917], ["O", 0.2713, 0.5295, 0.8443], ["Si", 0.3294, 0.4223, 0.6568], ["O", 0.3402, 0.7178, 0.8932], ["O", 0.0953, 0.0707, 0.7892], ["N", 0.2505, 0.426, 0.9249], ["O", 0.5165, 0.9717, 0.7731], ["O", 0.0425, 0.6267, 0.7098], ["Si", 0.0161, 0.3194, 0.7679], ["N", 0.8261, 0.0574, 0.5742], ["N", 0.4564, 0.4364, 0.7861], ["O", 0.1617, 0.0652, 0.447], ["O", 0.7235, 0.4718, 0.8175], ["O", 0.706, 0.6926, 0.5104], ["N", 0.992, 0.4838, 0.7878], ["O", 0.4522, 0.7546, 0.7148], ["O", 0.5673, 0.8535, 0.4444], ["O", 0.8539, 0.9949, 0.7431], ["O", 0.1665, 0.6699, 0.4772], ["Si", 0.292, 0.7449, 0.5063], ["O", 0.8252, 0.0545, 0.6606], ["Si", 0.6953, 0.7332, 0.6317], ["Si", 0.341, 0.8281, 0.8537], ["Si", 0.1955, 0.959, 0.6905], ["O", 0.9522, 0.1114, 0.9747], ["O", 0.0424, 0.8928, 0.5987], ["O", 0.0382, 0.907, 0.6917], ["O", 0.9354, 0.8374, 0.5255], ["Si", 0.8909, 0.618, 0.6877], ["N", 0.1754, 0.8973, 0.8483], ["Si", 0.0799, 0.259, 0.6762], ["O", 0.6997, 0.3318, 0.8993], ["O", 0.647, 0.0578, 0.9744], ["O", 0.3765, 0.3264, 0.6171]]}, "structure_after_r2scan": {"lattice_angstrom": [[8.708, 4.354, 0.0], [-4.354, 8.708, 0.0], [0.0, 0.0, 30.82]], "sites_fractional": [["Si", 0.0385, 0.013, 0.4199], ["Si", 0.318, 0.1156, 0.4261], ["Si", 0.1962, 0.4005, 0.4218], ["Si", 0.4863, 0.4987, 0.4184], ["Si", 0.4136, 0.8202, 0.425], ["Si", 0.6997, 0.8958, 0.4213], ["Si", 0.6103, 0.2073, 0.4218], ["Si", 0.9037, 0.3045, 0.422], ["Si", 0.7816, 0.5944, 0.4208], ["Si", 0.0764, 0.6789, 0.434], ["C", 0.2533, 0.2526, 0.3883], ["C", 0.3576, 0.9618, 0.3895], ["C", 0.4391, 0.6587, 0.3891], ["C", 0.5501, 0.3506, 0.3859], ["C", 0.6568, 0.052, 0.389], ["C", 0.7474, 0.749, 0.3861], ["C", 0.8476, 0.4499, 0.3873], ["C", 0.9541, 0.1491, 0.3893], ["C", 0.0555, 0.8445, 0.3948], ["C", 0.1412, 0.5533, 0.3908], ["Si", 0.1056, 0.2013, 0.3525], ["Si", 0.2065, 0.9009, 0.3545], ["Si", 0.2932, 0.6033, 0.3541], ["Si", 0.4009, 0.3001, 0.352], ["Si", 0.5045, 0.0026, 0.3527], ["Si", 0.5956, 0.701, 0.3524], ["Si", 0.6993, 0.4, 0.3518], ["Si", 0.8029, 0.0997, 0.3528], ["Si", 0.9009, 0.799, 0.3538], ["Si", 0.9977, 0.5016, 0.3531], ["C", 0.15, 0.05, 0.3179], ["C", 0.45, 0.15, 0.3179], ["C", 0.35, 0.45, 0.3179], ["C", 0.65, 0.55, 0.3179], ["C", 0.55, 0.85, 0.3179], ["C", 0.85, 0.95, 0.3179], ["C", 0.75, 0.25, 0.3179], ["C", 0.05, 0.35, 0.3179], ["C", 0.95, 0.65, 0.3179], ["C", 0.25, 0.75, 0.3179], ["Si", 0.0, 0.0, 0.2825], ["Si", 0.3, 0.1, 0.2825], ["Si", 0.2, 0.4, 0.2825], ["Si", 0.5, 0.5, 0.2825], ["Si", 0.4, 0.8, 0.2825], ["Si", 0.7, 0.9, 0.2825], ["Si", 0.6, 0.2, 0.2825], ["Si", 0.9, 0.3, 0.2825], ["Si", 0.8, 0.6, 0.2825], ["Si", 0.1, 0.7, 0.2825], ["C", 0.25, 0.25, 0.2472], ["C", 0.35, 0.95, 0.2472], ["C", 0.45, 0.65, 0.2472], ["C", 0.55, 0.35, 0.2472], ["C", 0.65, 0.05, 0.2472], ["C", 0.75, 0.75, 0.2472], ["C", 0.85, 0.45, 0.2472], ["C", 0.95, 0.15, 0.2472], ["C", 0.05, 0.85, 0.2472], ["C", 0.15, 0.55, 0.2472], ["Si", 0.1, 0.2, 0.2119], ["Si", 0.2, 0.9, 0.2119], ["Si", 0.3, 0.6, 0.2119], ["Si", 0.4, 0.3, 0.2119], ["Si", 0.5, 1.0, 0.2119], ["Si", 0.6, 0.7, 0.2119], ["Si", 0.7, 0.4, 0.2119], ["Si", 0.8, 0.1, 0.2119], ["Si", 0.9, 0.8, 0.2119], ["Si", 1.0, 0.5, 0.2119], ["C", 0.15, 0.05, 0.1766], ["C", 0.45, 0.15, 0.1766], ["C", 0.35, 0.45, 0.1766], ["C", 0.65, 0.55, 0.1766], ["C", 0.55, 0.85, 0.1766], ["C", 0.85, 0.95, 0.1766], ["C", 0.75, 0.25, 0.1766], ["C", 0.05, 0.35, 0.1766], ["C", 0.95, 0.65, 0.1766], ["C", 0.25, 0.75, 0.1766], ["Si", 0.0, 0.0, 0.1413], ["Si", 0.3, 0.1, 0.1413], ["Si", 0.2, 0.4, 0.1413], ["Si", 0.5, 0.5, 0.1413], ["Si", 0.4, 0.8, 0.1413], ["Si", 0.7, 0.9, 0.1413], ["Si", 0.6, 0.2, 0.1413], ["Si", 0.9, 0.3, 0.1413], ["Si", 0.8, 0.6, 0.1413], ["Si", 0.1, 0.7, 0.1413], ["C", 0.25, 0.25, 0.106], ["C", 0.35, 0.95, 0.106], ["C", 0.45, 0.65, 0.106], ["C", 0.55, 0.35, 0.106], ["C", 0.65, 0.05, 0.106], ["C", 0.75, 0.75, 0.106], ["C", 0.85, 0.45, 0.106], ["C", 0.95, 0.15, 0.106], ["C", 0.05, 0.85, 0.106], ["C", 0.15, 0.55, 0.106], ["Si", 0.1034, 0.1989, 0.0697], ["Si", 0.2017, 0.8968, 0.0719], ["Si", 0.2986, 0.5954, 0.0696], ["Si", 0.3971, 0.3002, 0.0692], ["Si", 0.4984, 0.0011, 0.0712], ["Si", 0.6, 0.701, 0.0707], ["Si", 0.7034, 0.4021, 0.0691], ["Si", 0.8009, 0.1009, 0.0712], ["Si", 0.8971, 0.7974, 0.0712], ["Si", 0.9988, 0.4949, 0.0677], ["C", 0.1525, 0.0421, 0.0373], ["C", 0.4483, 0.148, 0.0355], ["C", 0.3463, 0.4471, 0.0325], ["C", 0.6512, 0.5543, 0.0338], ["C", 0.5475, 0.8521, 0.0366], ["C", 0.8481, 0.9484, 0.0382], ["C", 0.7548, 0.2502, 0.0338], ["C", 0.0567, 0.3438, 0.032], ["C", 0.9399, 0.6494, 0.0339], ["C", 0.2491, 0.7483, 0.0368], ["Si", 0.0035, 0.9822, 0.0047], ["Si", 0.2994, 0.0848, 0.0006], ["Si", 0.2048, 0.4017, 0.987], ["Si", 0.4981, 0.5022, 0.0015], ["Si", 0.3991, 0.7964, 0.0023], ["Si", 0.6949, 0.9147, 0.0035], ["Si", 0.5986, 0.2014, 0.0017], ["Si", 0.9188, 0.2635, 0.9994], ["Si", 0.7845, 0.6293, 0.9954], ["Si", 0.0957, 0.7015, 0.0035], ["O", 0.3225, 0.8473, 0.4685], ["Si", 0.2737, 0.2511, 0.9154], ["O", 0.1827, 0.1682, 0.8773], ["O", 0.3836, 0.2359, 0.5399], ["Si", 0.5448, 0.347, 0.9174], ["O", 0.785, 0.5518, 0.9481], ["O", 0.4485, 0.6505, 0.9773], ["Si", 0.8853, 0.9186, 0.696], ["O", 0.1898, 0.1134, 0.6914], ["O", 0.4348, 0.647, 0.5094], ["O", 0.2861, 0.914, 0.7389], ["O", 0.6963, 0.2932, 0.7556], ["Si", 0.4217, 0.8395, 0.7586], ["O", 0.7584, 0.2552, 0.4453], ["Si", 0.8918, 0.5155, 0.833], ["N", 0.9663, 0.2848, 0.7195], ["O", 0.4059, 0.3555, 0.7076], ["Si", 0.0929, 0.5941, 0.7629], ["O", 0.4373, 0.2291, 0.9006], ["O", 0.0499, 0.3504, 0.4468], ["O", 0.8061, 0.519, 0.7257], ["O", 0.0499, 0.8439, 0.9774], ["Si", 0.7671, 0.4181, 0.6318], ["Si", 0.3369, 0.5423, 0.8966], ["O", 0.3514, 0.9385, 0.9763], ["N", 0.269, 0.0573, 0.5944], ["O", 0.1976, 0.2953, 0.7658], ["Si", 0.3902, 0.1694, 0.5897], ["O", 0.6471, 0.1724, 0.5197], ["O", 0.7894, 0.7823, 0.5951], ["O", 0.2592, 0.7931, 0.5556], ["Si", 0.6264, 0.3439, 0.8003], ["O", 0.551, 0.7779, 0.6399], ["O", 0.0903, 0.7418, 0.7853], ["O", 0.9093, 0.5003, 0.6482], ["N", 0.4662, 0.1795, 0.4558], ["Si", 0.9062, 0.8841, 0.5763], ["O", 0.9161, 0.9291, 0.8267], ["O", 0.2626, 0.5425, 0.7612], ["O", 0.0171, 0.208, 0.6342], ["O", 0.5955, 0.1905, 0.8229], ["Si", 0.8395, 0.7607, 0.4923], ["O", 0.9261, 0.4429, 0.8783], ["O", 0.3741, 0.5698, 0.6558], ["O", 0.9306, 0.6771, 0.8451], ["N", 0.7783, 0.2794, 0.5983], ["O", 0.8107, 0.9035, 0.4618], ["Si", 0.1995, 0.0621, 0.8359], ["Si", 0.0312, 0.8063, 0.8309], ["O", 0.1794, 0.3809, 0.6705], ["Si", 0.5073, 0.2567, 0.5071], ["N", 0.3986, 0.738, 0.8059], ["Si", 0.3726, 0.5672, 0.8055], ["Si", 0.939, 0.0433, 0.7888], ["O", 0.1355, 0.5634, 0.9785], ["O", 0.4661, 0.9433, 0.8593], ["O", 0.6751, 0.5557, 0.6236], ["O", 0.717, 0.3317, 0.6744], ["Si", 0.3369, 0.3772, 0.7538], ["O", 0.3436, 0.4492, 0.4451], ["Si", 0.2219, 0.899, 0.5987], ["Si", 0.6926, 0.1513, 0.5696], ["N", 0.817, 0.7565, 0.68], ["Si", 0.5835, 0.5765, 0.4999], ["N", 0.5487, 0.3518, 0.9727], ["Si", 0.4121, 0.7318, 0.6661], ["Si", 0.4945, 0.0558, 0.8195], ["O", 0.9196, 0.2088, 0.8001], ["Si", 0.8312, 0.4182, 0.9203], ["Si", 0.7975, 0.352, 0.7192], ["O", 0.5612, 0.4169, 0.5142], ["O", 0.7406, 0.7809, 0.9757], ["O", 0.9268, 0.3428, 0.9539], ["N", 0.6287, 0.5517, 0.4468], ["N", 0.2809, 0.8435, 0.6526], ["O", 0.4989, 0.4934, 0.8957], ["O", 0.3412, 0.1141, 0.8133], ["N", 0.2433, 0.214, 0.9683], ["N", 0.9115, 0.6487, 0.4552], ["Si", 0.8737, 0.1413, 0.6216], ["O", 0.5509, 0.1119, 0.5944], ["O", 0.2794, 0.5223, 0.8462], ["Si", 0.3413, 0.406, 0.6603], ["O", 0.3467, 0.7119, 0.8962], ["O", 0.1062, 0.058, 0.7912], ["N", 0.2543, 0.4244, 0.9274], ["O", 0.5263, 0.9605, 0.7761], ["O", 0.0517, 0.6121, 0.7129], ["Si", 0.0278, 0.3064, 0.7716], ["N", 0.8357, 0.0446, 0.5765], ["N", 0.4662, 0.4241, 0.7898], ["O", 0.166, 0.067, 0.449], ["O", 0.7328, 0.461, 0.8207], ["O", 0.7082, 0.6811, 0.5148], ["N", 0.005, 0.4713, 0.7916], ["O", 0.4634, 0.741, 0.7178], ["O", 0.5622, 0.8514, 0.4463], ["O", 0.8629, 0.9834, 0.7457], ["O", 0.1647, 0.6633, 0.4798], ["Si", 0.2929, 0.7371, 0.5076], ["O", 0.8335, 0.0389, 0.663], ["Si", 0.7054, 0.7201, 0.6352], ["Si", 0.3501, 0.8193, 0.8558], ["Si", 0.2055, 0.9446, 0.6934], ["O", 0.9523, 0.1127, 0.9773], ["O", 0.0506, 0.8819, 0.6019], ["O", 0.048, 0.8932, 0.6963], ["O", 0.94, 0.8218, 0.5282], ["Si", 0.9002, 0.603, 0.6908], ["N", 0.1843, 0.8879, 0.8513], ["Si", 0.09, 0.2434, 0.6796], ["O", 0.7033, 0.3248, 0.903], ["O", 0.6474, 0.056, 0.977], ["O", 0.3916, 0.3097, 0.6215]]}, "definitions": "The barrier for holes is the channel's valence edge less the insulator's, and that for electrons is the insulator's conduction edge less the channel's. By our own rule, the glass's valence edge passes over one filled level for every 20 anions, which in oxides usually puts it 0.2 to 0.7 eV under the highest, and with nitrogen can put it further. Its conduction edge passes over up to as many empty levels that are spread over fewer than ten atoms.", "run_times": ["r²SCAN and HSE06 on the channel's crystal in our DFT code (8 atoms): 9 s on 16 vCPUs (AMD EPYC).", "melt, quench and vibrations of the glass with PET-MAD, 6 runs (121 atoms): 1,526 to 1,768 s each on 4 vCPUs (Intel Xeon).", "r²SCAN relaxation of the glass in our DFT code, 6 runs (121 atoms): 119 to 493 s each on 16 vCPUs (AMD EPYC, Intel Xeon).", "levels of the glass in our DFT code, once with HSE06 and twice with dielectric-dependent PBE0, 6 runs (121 atoms): 172 to 542 s each on 16 vCPUs (AMD EPYC, Intel Xeon).", "melt and quench of the insulator on the channel with PET-MAD, 10 runs (244 atoms): 633 to 1,886 s each on 16 vCPUs (AMD EPYC, Intel Xeon).", "r²SCAN relaxation of the stack in our DFT code, 10 runs (244 atoms): 61 to 197 s each on 16 vCPUs (AMD EPYC, Intel Xeon)."]}